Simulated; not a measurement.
{"formula": "TiTe2", "space_group": "P-3m1", "property": "lattice thermal conductivity", "of": {"temperature_K": 300}, "method": {"name": "the phonons' Boltzmann equation with three-phonon, four-phonon and isotope scattering but none by electrons, and wave-like tunnelling between branches, on forces from r²SCAN+rVV10", "program": "The DFT code, phono3py 4.13 and FourPhonon 1.3, with our own scripts for the force constants", "known_error": "In our test on six metals, against the lattice's part in published calculations that have the electrons' scattering, three came within 15% and three were about 2 to 4 times too high, and four carbides and nitrides that we checked for their high values were 4 to 9 times too high."}, "notes": ["The conductivity is a mean over directions, for the perfect lattice as it is at 0 K, whether or not that survives to this temperature.", "The force constants were fitted to the forces in 96 randomly displaced supercells, without the long-range forces of Born charges, which need a gap.", "Across weak bonds the value is the least sure: in three layered crystals, other random supercells moved it by 11 to 24%, and the ratio of the best direction to the worst by up to 37%.", "The strongest bonds set the cubic forces' share, which says little of a loosely held atom.", "The carriers' medians are weighted by the heat that each mode carries, and that of the free path needn't be the product of the other two. These medians follow whichever modes still carry the heat, so more scattering can raise them.", "The carriers' speed along a direction is only its part that way, and the figures that name no direction are of the mean.", "Branches are counted from the lowest at each wavevector.", "The phonons' mesh has 5,733 wavevectors, and a listed mode's share of the heat is that of all its equivalent wavevectors together. The modes nearest Γ also stand for the longer waves that the mesh misses, so their shares, and those of the lowest frequencies, depend on the mesh.", "Tunnelling between branches is in the conductivity, and is left out of the shares of the heat and of the medians. Tunnelling isn't calculated again for any figure in grains, with one isotope or without four-phonon scattering.", "The grains' walls are taken to scatter every phonon.", "The heat capacity and the diffusivity too are the vibrations' alone.", "The supercells' electrons are smeared by 0.2 eV, which weakens any anomaly that comes from the Fermi surface.", "Wavevectors q are in the reciprocal axes of the conventional cell.", "The values leave out spin–orbit coupling."], "caution": "Some of these results are doubtful; see the notes after them.", "values": {"conductivity_W_per_m_K": 8.4, "conductivity_by_axis_W_per_m_K": {"a": 12, "b": 12, "c": 1.8}, "isotopically_pure_conductivity_W_per_m_K": 8.5, "conductivity_in_100_nm_grains_W_per_m_K": 5.5, "lattice_thermal_diffusivity_mm2_per_s": 5.8, "isochoric_heat_capacity_MJ_per_m3_K": 1.45, "heat_carriers": {"median_free_path_nm": 42, "median_speed_km_per_s": 1.9, "median_lifetime_ps": 18, "percent_of_heat_capacity_that_carries_half_the_heat": 5.0}, "heat_carriers_along_the_best_direction": {"median_speed_km_per_s": 1.7, "median_lifetime_ps": 18, "percent_of_heat_capacity_that_carries_half_the_heat": 3.4}, "heat_carriers_along_the_worst_direction": {"median_speed_km_per_s": 0.96, "median_lifetime_ps": 52, "percent_of_heat_capacity_that_carries_half_the_heat": 0.45}, "frequency_below_which_heat_is_carried_cm-1": {"50%": 52, "90%": 99}, "percent_of_heat_by_frequency_cm-1": {"0 to 20": 12, "20 to 40": 24, "40 to 60": 24, "60 to 80": 21, "80 to 100": 9, "100 to 120": 2, "120 to 140": 1, "140 to 160": 0, "160 to 180": 2, "over 180": 5}, "percent_of_heat_by_branch": {"1": 34, "2": 27, "3": 29, "4": 1, "5": 1, "6": 1, "7 to 9": 7}, "modes_that_carry_the_most_heat": [{"branch": 3, "at": "q = (1/21, 0, 0)", "equivalent_wavevectors": 6, "frequency_cm-1": 18, "speed_km_per_s": 3.7, "lifetime_ps": 110, "percent_of_heat": 2.0}, {"branch": 3, "at": "q = (1/21, 0, 1/13)", "equivalent_wavevectors": 6, "frequency_cm-1": 19, "speed_km_per_s": 3.3, "lifetime_ps": 140, "percent_of_heat": 1.7}, {"branch": 2, "at": "q = (1/21, 0, 0)", "equivalent_wavevectors": 6, "frequency_cm-1": 11, "speed_km_per_s": 2.3, "lifetime_ps": 160, "percent_of_heat": 1.2}, {"branch": 2, "at": "q = (0, 1/21, 1/13)", "equivalent_wavevectors": 6, "frequency_cm-1": 11, "speed_km_per_s": 2.0, "lifetime_ps": 240, "percent_of_heat": 1.0}, {"branch": 3, "at": "q = (1/21, 1/21, 1/13)", "equivalent_wavevectors": 12, "frequency_cm-1": 32, "speed_km_per_s": 3.4, "lifetime_ps": 44, "percent_of_heat": 0.9}, {"branch": 3, "at": "q = (0, 1/21, 1/13)", "equivalent_wavevectors": 6, "frequency_cm-1": 21, "speed_km_per_s": 3.5, "lifetime_ps": 68, "percent_of_heat": 0.9}, {"branch": 3, "at": "q = (1/21, 1/21, 2/13)", "equivalent_wavevectors": 12, "frequency_cm-1": 34, "speed_km_per_s": 3.1, "lifetime_ps": 37, "percent_of_heat": 0.6}, {"branch": 3, "at": "q = (1/21, 1/21, 0)", "equivalent_wavevectors": 6, "frequency_cm-1": 31, "speed_km_per_s": 3.5, "lifetime_ps": 45, "percent_of_heat": 0.6}], "heat_capacity_weighted_anharmonic_linewidth_percent_of_frequency": 1.7, "cubic_forces_at_classical_thermal_displacements_percent_of_harmonic": 18, "four_phonon_percent_of_heat_carrying_phonons_scattering": 4, "tunnelling_percent_of_conductivity": 1}, "structure": {"cell": {"a": 3.78, "c": 6.622}, "sites": [["Ti", "1a", 0, 0, 0], ["Te", "2d", "1/3", "2/3", 0.2564]], "relaxed_in": "r²SCAN+rVV10", "starting_structure": "a measured one from the Crystallography Open Database"}, "ground_state": {"method": "r²SCAN+rVV10", "program": "dft", "energy_above_hull_meV_per_atom": 0, "magnetic_order": "none"}, "notes_on_the_results": {"notes": ["Its phonons live so long that scattering by electrons, which is left out, may well dominate. So the conductivity may be several times too high, and fall too fast with temperature.", "In r²SCAN+rVV10 the crystal has no gap, or one of under 0.1 eV. Heat that electrons carry, which is most of a good metal's, is left out, and so is their scattering of phonons. In our test, InAs, InSb and black phosphorus, whose calculated gaps are under 0.1 eV, came within 13% of their measured conductivities. Cu, TiC and θ-TaN came within 15% of the lattice's part in published calculations that have that scattering, but W was 4 times as high. Al was about 2 to 3.5 times as high as published even without it.", "The conductivity would be 5% higher without four-phonon scattering, and 11% lower in the relaxation-time approximation.", "Our own correction for the longest sound waves, which phono3py's mesh samples poorly, gives 4% of the conductivity.", "A separate calculation of its harmonic spectrum, by frozen waves, found no imaginary mode at its own wavevectors.", "The remaining notes are on the crystal's structure and ground state.", "Only estimates put some other structures of this formula higher, so one may still be lower. They rest on stored DFT results in the DFT code's r²SCAN, shifted by a fit to the scale of the DFT code's r²SCAN+rVV10. Only the shift depends on structures that a learned potential relaxed."]}, "run_times": {"this_property": ["Drawing of randomly displaced supercells: 1 s on 4 vCPUs (AMD EPYC).", "r²SCAN+rVV10 single point, 100 runs: from 15 s (18 atoms, 48 k-points) to 2.4 min (30 atoms, 72 k-points) on 16 vCPUs, summing to 60 min.", "phono3py and FourPhonon, phonon Boltzmann transport with three-phonon scattering and randomly sampled four-phonon processes, after a fit of force constants to given forces (3 atoms, 5,733 three-phonon q-points): 6.0 min on 16 vCPUs (Intel Xeon).", "Together these used 18 vCPU-hours."]}}